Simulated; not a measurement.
{"formula": "K3MoO4", "space_group": "Pmn2_1", "property": "magnetic ground state among collinear orders", "method": {"name": "r²SCAN+U (U = 2.7 eV on Mo)", "program": "dft", "known_error": "On oxides and halides with a U in our tests, it told rightly whether a magnet has a net moment or is an antiferromagnet in 158 of 184, missed measured ordered moments by 0.3 μB on average, and gave an order to 10 of 11 that really have none. Its competing phases and elements may have used any of our builds. Put on one zero, their energies agreed within 0.13 meV per atom in nine of ten, but about one magnetic run in fifty ended in another state."}, "notes": ["The moments are spins alone, and a site's is that within a sphere whose radius is about 0.4 of its atom's shortest bond. That holds only a third to three quarters of a 4d or 5d ion's spin.", "A label such as O1 counts that element's sites, in the structure's order.", "The gap in r²SCAN+U may be too narrow, but a U on Mo or W can also open a gap in a crystal that is really a metal.", "A U can give moments to a compound with one d electron that really has none, as it does the metal SrVO₃, and VO₂, whose ions really pair."], "caution": "Some of these results are doubtful; see the notes after them.", "structure": {"cell": {"a": 8.412, "b": 6.649, "c": 6.018}, "sites": [["K", "2a", 0, 0.1473, 0], ["K", "4b", 0.2395, 0.3258, 0.4846], ["Mo", "2a", 0, 0.8204, 0.4652], ["O", "2a", 0, 0.0827, 0.5629], ["O", "2a", 0, 0.7735, 0.1652], ["O", "4b", 0.1947, 0.719, 0.5492]], "relaxed_in": "r²SCAN+U (U = 2.7 eV on Mo)", "starting_structure": "a calculated one from the Alexandria database"}, "values": {"magnetic_order": "ferromagnetic", "kind_of_order_is_decided_in_this_method": false, "net_moment_μB_per_formula_unit": 1.0, "magnetisation_T": 0.069, "site_moments_μB": {"Mo": 0.41, "O1": 0.04, "O2": 0.03}, "list_of_orders": [{"order": "spins opposed in half of the Mo–Mo pairs at 5.70 Å, none at 6.02 Å and all at 6.65 Å", "energy_meV_per_magnetic_atom": -0.1}, {"order": "spins opposed in none of the Mo–Mo pairs at 5.70 Å, none at 6.02 Å and all at 6.65 Å", "energy_meV_per_magnetic_atom": 0.0}, {"order": "spins opposed in half of the Mo–Mo pairs at 5.70 Å, none at 6.02 Å and none at 6.65 Å", "energy_meV_per_magnetic_atom": 0.0}, {"order": "parallel spins", "energy_meV_per_magnetic_atom": 0}, {"order": "spins opposed in all of the Mo–Mo pairs at 5.70 Å, none at 6.02 Å and all at 6.65 Å", "energy_meV_per_magnetic_atom": 0.1}]}, "ground_state": {"method": "r²SCAN+U", "program": "dft", "energy_above_hull_meV_per_atom": 33}, "notes_on_the_results": {"notes": ["By their coarse meshes of k-points, the list's energies can be several meV off.", "The lowest orders that were compared lie within 1 meV per magnetic atom of each other, so in this method the crystal would order only below about 10 K, if at all, unless other pairs of spins couple more strongly.", "The lowest calculated mixture of competing phases rests on the fitted energy of Mo, with which that metal's compounds are usually off by 0.1 eV for each of its atoms, and seldom by over 0.3. Alloys and other metal-rich compounds of Mo are left out in r²SCAN+U, and one of them might lower the mixture.", "The magnetic order is undecided, since the lowest states are too close to rank with confidence. One of them has opposed spins and no net moment, and the values are for another.", "No state is clearly lower than this one, of those found from nine collinear starts. The list's distances and energies, per Mo, are from rougher runs with fewer k-points, on the structure relaxed from parallel spins. With the full k-points, and relaxed only where that promised a gain, the best other state lies 0.1 meV per Mo lower. That is so slight that parallel spins are shown by convention. The gap depends on the order: in r²SCAN+U and on the same k-points, another state, with opposed spins and no net moment, has a gap that is 0.13 eV wider. The list leaves out further states, from +0.4 up.", "The electrons with a U may settle in several states, and this is the lowest that a search found in this cell."]}}